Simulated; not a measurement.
{"formula": "C4H5N3I2", "space_group": "P-1", "property": "Bader charges", "method": {"name": "r²SCAN+rVV10, with Bader's analysis of the density", "program": "our DFT code", "known_error": "In our tests on over 100 crystals, our DFT code's and VASP's mean charges of an element differed by 0.01 e in the median, and by about 0.3 e at most, in perchlorates, where our DFT code's match a calculation with all the electrons."}, "notes": ["Sites are numbered by element in the order of the structure's list, and are given only where an element's atoms differ by 0.05 e or more.", "A Bader charge is not an oxidation state: in a salt it's usually smaller, and in an alloy it also counts how the atoms share the space.", "Our own script averages the atoms' charges, and gives any maximum of the density on a bond between two like atoms of a non-metal or metalloid to those atoms.", "The values leave out spin–orbit coupling.", "The remaining notes are on the crystal's structure and ground state.", "In a crystal of molecules, the gap in r²SCAN+rVV10 was typically 35 to 45% narrower than by G₀W₀ in our tests."], "values": {"mean_charges_e": {"C": 0.22, "H": 0.04, "N": -0.54, "I": 0.27}, "charges_of_unlike_sites_e": {"C1": 0.29, "C2": 0.25, "C3": 0.33, "C4": -0.01, "H1": 0.02, "H2": 0.08, "H3": 0.02, "H4": 0.05, "H5": 0.04, "N1": -0.85, "N2": -0.11, "N3": -0.66, "I1": 0.23, "I2": 0.31}, "mean_basin_volumes_Å3": {"C": 9.4, "H": 6.6, "N": 12.2, "I": 42.9}}, "structure": {"cell": {"a": 7.202, "b": 7.403, "c": 7.956, "alpha": 82.43, "beta": 81.03, "gamma": 67.89}, "sites": [["C", "2i", 0.0866, 0.064, 0.2745], ["C", "2i", 0.1092, 0.8005, 0.7209], ["C", "2i", 0.2432, 0.4337, 0.7048], ["C", "2i", 0.2707, 0.3434, 0.886], ["H", "2i", 0.131, 0.3284, 0.9495], ["H", "2i", 0.194, 0.3498, 0.6306], ["H", "2i", 0.3138, 0.4331, 0.9595], ["H", "2i", 0.3816, 0.4475, 0.6372], ["H", "2i", 0.389, 0.1986, 0.8853], ["N", "2i", 0.0886, 0.6295, 0.7055], ["N", "2i", 0.105, 0.3442, 0.2992], ["N", "2i", 0.212, 0.1572, 0.2874], ["I", "2i", 0.1731, 0.7672, 0.2573], ["I", "2i", 0.3818, 0.8341, 0.7184]], "relaxed_in": "r²SCAN+rVV10", "starting_structure": "a measured one from the Crystallography Open Database"}, "ground_state": {"method": "r²SCAN+rVV10", "program": "our DFT code", "energy_above_hull_meV_per_atom": 389, "magnetic_order": "none"}, "run_times": {"this_property": ["Our DFT code, r²SCAN+rVV10 single point with Bader charges (28 atoms, 120 k-points): 25 s on 16 vCPUs (AMD EPYC)."]}}